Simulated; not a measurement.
{"formula": "TlHCO2", "space_group": "Pnna", "property": "Seebeck coefficient against doping and temperature", "of": {"carriers": "holes"}, "method": {"name": "Boltzmann equation at a constant relaxation time, on r²SCAN's bands with spin–orbit coupling", "program": "The DFT code and BoltzTraP2 26.3.1", "known_error": "In our only tests with gaps over 1 eV in r²SCAN, on three oxides and TiCoSb, whose gaps reach 2.2 eV, it fell short of all 14 measured coefficients, typically by a third."}, "notes": ["BoltzTraP2 interpolated the bands from 174 k-points that symmetry leaves distinct, and misses further points near the edges by about 1 meV.", "Each mass is that of one parabolic band with as many holes and the same conductivity or Seebeck coefficient.", "The values without an axis are for grains of all orientations side by side.", "While one sign of carrier conducts, the coefficient depends on how the relaxation time changes with energy, and not on its length. The second set of values has scattering in proportion to the density of states, which in doped crystals missed measurements by more, nearly always falling short, and sometimes had the wrong sign.", "The highest power factor is sought among the dopings of 10¹⁷ to 10²¹ per cm³ that give the coefficient the carriers' own sign, and leave the Fermi level within 0.5 eV of the gap.", "Doping only moves the Fermi level in the static crystal's bands, which is crude at 10²¹ per cm³. Phonon drag and polarons are left out, and whether the crystal can be so doped or so heated isn't calculated.", "The remaining notes are on the crystal's structure and ground state.", "The gap in r²SCAN is typically 20 to 30% too narrow, by our tests.", "With spin–orbit coupling a gap in r²SCAN is usually too narrow, so it needn't be nearer the real one than the gap without."], "values": {"net_doping_per_cm3": [1e+18, 1e+19, 1e+20, 1e+21], "seebeck_coefficient_microvolt_per_K": {"300 K": [585, 388, 195, 51], "600 K": [664, 466, 270, 96], "900 K": [710, 512, 315, 130]}, "seebeck_coefficient_with_scattering_by_density_of_states_microvolt_per_K": {"300 K": [549, 352, 161, 17], "600 K": [620, 422, 226, 45], "900 K": [662, 464, 266, 76]}, "seebeck_coefficient_by_axis_microvolt_per_K": {"a": {"300 K": [582, 384, 192, 50], "600 K": [662, 464, 268, 97], "900 K": [710, 512, 315, 131]}, "b": {"300 K": [586, 388, 195, 53], "600 K": [662, 464, 268, 87], "900 K": [702, 504, 306, 114]}, "c": {"300 K": [627, 429, 232, 49], "600 K": [692, 494, 296, 106], "900 K": [734, 536, 338, 149]}}, "conductivity_over_relaxation_time_1e18_per_ohm_m_s": {"300 K": [0.023, 0.23, 2.3, 18], "600 K": [0.02, 0.2, 1.9, 16], "900 K": [0.016, 0.16, 1.6, 13]}, "conductivity_over_relaxation_time_by_axis_1e18_per_ohm_m_s": {"a": {"300 K": [0.051, 0.51, 4.9, 37], "600 K": [0.043, 0.43, 4.2, 33], "900 K": [0.035, 0.35, 3.4, 28]}, "b": {"300 K": [0.014, 0.14, 1.4, 11], "600 K": [0.012, 0.12, 1.2, 9.4], "900 K": [0.0097, 0.097, 0.95, 7.5]}, "c": {"300 K": [0.0042, 0.043, 0.46, 5.5], "600 K": [0.0048, 0.048, 0.49, 4.6], "900 K": [0.0045, 0.045, 0.44, 4.0]}}, "fermi_level_below_the_valence_band_top_eV": {"300 K": [-0.12, -0.06, 0.01, 0.16], "600 K": [-0.29, -0.17, -0.04, 0.14], "900 K": [-0.48, -0.3, -0.12, 0.1]}, "conductivity_mass_in_electron_masses": {"300 K": [1.2, 1.2, 1.2, 1.6], "600 K": [1.4, 1.4, 1.4, 1.8], "900 K": [1.7, 1.7, 1.8, 2.2]}, "seebeck_mass_in_electron_masses": {"300 K": [2.0, 2.0, 2.0, 1.7], "600 K": [1.9, 1.9, 1.9, 1.7], "900 K": [1.8, 1.8, 1.8, 1.7]}, "highest_power_factor_over_relaxation_time_1e10_W_per_m_K2_s": {"300 K": 8.9, "600 K": 18, "900 K": 24}, "doping_at_that_power_factor_per_cm3": {"300 K": 2e+20, "600 K": 4e+20, "900 K": 5e+20}, "seebeck_coefficient_at_that_power_factor_microvolt_per_K": {"300 K": 154, "600 K": 168, "900 K": 179}, "gap_of_these_bands_eV": 3.45}, "structure": {"cell": {"a": 6.759, "b": 7.926, "c": 5.814}, "sites": [["Tl", "4c", 0.25, 0, 0.2364], ["H", "4d", 0.6659, 0.25, 0.25], ["C", "4d", 0.8296, 0.25, 0.25], ["O", "8e", 0.0842, 0.6702, 0.592]], "relaxed_in": "r²SCAN", "starting_structure": "a calculated one from the Materials Project"}, "ground_state": {"method": "r²SCAN", "program": "dft", "energy_above_hull_meV_per_atom": 106, "magnetic_order": "none"}, "notes_on_the_results": {"notes": ["The bands have a gap of 3.45 eV, against a gap of 3.71 eV without spin–orbit coupling.", "Within 0.3 eV of their top, the valence bands have maxima at Γ (one valley).", "The remaining notes are on the crystal's structure and ground state.", "The crystal's relaxation began in space group Pna2_1 with 20 atoms in the primitive cell, and ended within 0.03 Å of the higher symmetry of space group Pnna."]}, "run_times": {"this_property": ["r²SCAN+SOC single point with band energies, 3 runs (20 atoms, 36 k-points): from 34 s (bands at 30 k-points) to 93 s (bands at 67 k-points) on 16 vCPUs, summing to 2.7 min.", "BoltzTraP2, band interpolation and Boltzmann transport (20 atoms, 12 bands, 174 irreducible k-points): 4 s on 4 vCPUs (AMD EPYC).", "BoltzTraP2, band interpolation and search for valleys (20 atoms, 12 bands, 174 irreducible k-points): 2 s on 4 vCPUs (AMD EPYC).", "Together these used 43 vCPU-minutes."]}}